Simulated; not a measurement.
{"formula": "AuRu(SO4)2", "space_group": "P-1", "property": "Bader charges", "method": {"name": "r²SCAN, with Bader's analysis of the density", "program": "our DFT code", "known_error": "In our tests on over 100 crystals, our DFT code's and VASP's mean charges of an element differed by 0.01 e in the median, and by about 0.3 e at most, in perchlorates, where our DFT code's match a calculation with all the electrons."}, "notes": ["Sites are numbered by element in the order of the structure's list, and are given only where an element's atoms differ by 0.05 e or more.", "A Bader charge is not an oxidation state: in a salt it's usually smaller, and in an alloy it also counts how the atoms share the space.", "Our own script averages the atoms' charges, and gives any maximum of the density on a bond between two like atoms of a non-metal or metalloid to those atoms.", "The values leave out spin–orbit coupling.", "The remaining notes are on the crystal's structure and ground state.", "The magnetic orders were compared without spin–orbit coupling, which is strong on Ru, and can change which is lowest.", "r²SCAN can choose the wrong magnetic order, or give one to a crystal that really has none."], "caution": "The crystal's structure or ground state is in some doubt; see the notes after the results.", "structure": {"cell": {"a": 4.834, "b": 4.847, "c": 7.838, "alpha": 89.29, "beta": 83.95, "gamma": 65.1}, "sites": [["Au", "1a", 0, 0, 0], ["Ru", "1g", 0, 0.5, 0.5], ["S", "2i", 0.4021, 0.8512, 0.3053], ["O", "2i", 0.2562, 0.748, 0.4498], ["O", "2i", 0.2586, 0.2806, 0.6883], ["O", "2i", 0.287, 0.1898, 0.3173], ["O", "2i", 0.3605, 0.7591, 0.1345]], "relaxed_in": "r²SCAN", "starting_structure": "a calculated one from the Alexandria database"}, "values": {"mean_charges_e": {"Au": 0.61, "Ru": 1.74, "S": 4.06, "O": -1.31}, "charges_of_unlike_sites_e": {"O1": -1.35, "O2": -1.3, "O3": -1.3, "O4": -1.29}, "mean_basin_volumes_Å3": {"Au": 31.7, "Ru": 12.0, "S": 3.6, "O": 14.3}}, "ground_state": {"method": "r²SCAN", "program": "our DFT code", "energy_above_hull_meV_per_atom": 33, "magnetic_order": "antiferromagnetic"}, "notes_on_the_results": {"notes": ["The remaining notes are on the crystal's structure and ground state.", "The crystal's relaxation began in space group C2/m with 12 atoms in the primitive cell, and didn't keep that symmetry.", "Without a U, the gap in r²SCAN of a compound with moments on an open d shell can be several times too narrow."]}, "run_times": {"this_property": ["Our DFT code, r²SCAN single point with Bader charges (24 atoms, 120 k-points, spin-polarised): 53 s on 16 vCPUs (AMD EPYC)."]}}